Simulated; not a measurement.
{"formula": "CaTiO3", "space_group": "P2_1/c", "property": "lattice thermal conductivity", "of": {"temperature_K": 600}, "method": {"name": "the phonons' Boltzmann equation with three-phonon, four-phonon and isotope scattering, and wave-like tunnelling between branches, on forces from r²SCAN", "program": "The DFT code, phono3py 4.13 and FourPhonon 1.3, with our own scripts for the force constants", "known_error": "In our test of r²SCAN near 300 K on 7 crystals with such strongly damped phonons, it was typically a factor of 1.4 from the measured value, and mostly too low."}, "notes": ["The crystal is taken as perfectly ordered, and any mixing of its elements on one kind of site, as in a solid solution, would usually lower the conductivity, and greatly if their masses differ widely.", "The conductivity is a mean over directions, for the perfect lattice as it is at 0 K, whether or not that survives to this temperature.", "The force constants were fitted to the forces in 70 randomly displaced supercells, with Born charges found by perturbation theory with r²SCAN.", "The strongest bonds set the cubic forces' share, which says little of a loosely held atom.", "The carriers' medians are weighted by the heat that each mode carries, and that of the free path needn't be the product of the other two. These medians follow whichever modes still carry the heat, so more scattering can raise them.", "Branches are counted from the lowest at each wavevector.", "The phonons' mesh has 343 wavevectors, and a listed mode's share of the heat is that of all its equivalent wavevectors together. The modes nearest Γ also stand for the longer waves that the mesh misses, so their shares, and those of the lowest frequencies, depend on the mesh.", "Tunnelling between branches is in the conductivity, and is left out of the shares of the heat and of the medians.", "An element's sites are numbered in the order in which the structure lists them.", "Wavevectors q are in the reciprocal axes of the conventional cell.", "The remaining notes are on the crystal's structure and ground state.", "In a wide-gap oxide of Ti, V, Nb, Ta, Mo or W, the gap in r²SCAN is typically 0 to 15% below the measured edge of absorption, by our tests."], "caution": "Some of these results are doubtful; see the notes after them.", "values": {"conductivity_W_per_m_K": 2.6, "conductivity_by_axis_W_per_m_K": {"a": 2.7, "b": 2.8, "c": 2.4}, "principal_conductivities_W_per_m_K": [2.2, 2.8, 2.8], "isotopically_pure_conductivity_W_per_m_K": 2.6, "conductivity_in_100_nm_grains_W_per_m_K": 2.3, "conductivity_by_axis_within_one_100_nm_grain_W_per_m_K": {"a": 2.4, "b": 2.5, "c": 2.2}, "frequency_below_which_heat_is_carried_in_100_nm_grains_cm-1": {"50%": 80, "90%": 357}, "percent_of_heat_by_the_lowest_three_branches_in_100_nm_grains": 60, "lattice_thermal_diffusivity_mm2_per_s": 0.87, "isochoric_heat_capacity_MJ_per_m3_K": 2.97, "heat_carriers": {"median_free_path_nm": 9.0, "median_speed_km_per_s": 3.3, "median_lifetime_ps": 2.5, "percent_of_heat_capacity_that_carries_half_the_heat": 0.68}, "frequency_below_which_heat_is_carried_cm-1": {"50%": 72, "90%": 316}, "percent_of_heat_by_frequency_cm-1": {"0 to 100": 64, "100 to 200": 19, "200 to 300": 7, "300 to 400": 3, "400 to 500": 2, "500 to 600": 2, "over 600": 4}, "percent_of_heat_by_branch": {"1": 20, "2": 25, "3": 20, "4": 3, "5": 3, "6": 2, "7 to 60": 26}, "modes_that_carry_the_most_heat": [{"branch": 2, "at": "q = (0, 1/7, 0)", "equivalent_wavevectors": 2, "frequency_cm-1": 32, "speed_km_per_s": 4.1, "lifetime_ps": 16, "percent_of_heat": 3.0}, {"branch": 3, "at": "q = (1/7, 0, −1/7)", "equivalent_wavevectors": 2, "frequency_cm-1": 61, "speed_km_per_s": 7.4, "lifetime_ps": 4.5, "percent_of_heat": 2.6}, {"branch": 2, "at": "q = (0, 1/7, 1/7)", "equivalent_wavevectors": 4, "frequency_cm-1": 39, "speed_km_per_s": 4.0, "lifetime_ps": 8.4, "percent_of_heat": 2.4}, {"branch": 2, "at": "q = (1/7, 0, 0)", "equivalent_wavevectors": 2, "frequency_cm-1": 37, "speed_km_per_s": 4.1, "lifetime_ps": 13, "percent_of_heat": 2.3}, {"branch": 3, "at": "q = (0, 1/7, 0)", "equivalent_wavevectors": 2, "frequency_cm-1": 58, "speed_km_per_s": 7.1, "lifetime_ps": 4.0, "percent_of_heat": 2.2}, {"branch": 3, "at": "q = (0, 0, 1/7)", "equivalent_wavevectors": 2, "frequency_cm-1": 39, "speed_km_per_s": 5.4, "lifetime_ps": 8.5, "percent_of_heat": 2.2}, {"branch": 3, "at": "q = (1/7, 0, 0)", "equivalent_wavevectors": 2, "frequency_cm-1": 57, "speed_km_per_s": 6.5, "lifetime_ps": 5.1, "percent_of_heat": 2.2}, {"branch": 3, "at": "q = (1/7, 1/7, −1/7)", "equivalent_wavevectors": 4, "frequency_cm-1": 80, "speed_km_per_s": 6.7, "lifetime_ps": 2.5, "percent_of_heat": 2.0}], "heat_capacity_weighted_anharmonic_linewidth_percent_of_frequency": 5.8, "cubic_forces_at_classical_thermal_displacements_percent_of_harmonic": 20, "four_phonon_percent_of_heat_carrying_phonons_scattering": 13, "tunnelling_percent_of_conductivity": 35}, "structure": {"cell": {"a": 6.336, "b": 6.02, "c": 7.877, "beta": 121.11}, "sites": [["Ca", "4e", 0.0985, 0.0967, 0.3451], ["Ti", "4e", 0.4033, 0.6272, 0.6082], ["O", "4e", 0.1033, 0.7375, 0.9935], ["O", "4e", 0.2871, 0.0679, 0.89], ["O", "4e", 0.443, 0.0525, 0.305]], "relaxed_in": "r²SCAN", "starting_structure": "a calculated one from the Open Quantum Materials Database"}, "ground_state": {"method": "r²SCAN", "program": "dft", "energy_above_hull_meV_per_atom": 93, "magnetic_order": "none"}, "notes_on_the_results": {"notes": ["The direction of the lowest principal value lies 11° from the normal to a and b.", "The conductivity would be 10% higher without four-phonon scattering, and unchanged in the relaxation-time approximation.", "Our own correction for the longest sound waves, which phono3py's mesh samples poorly, gives 10% of the conductivity.", "The grains' walls are taken to scatter every phonon. The conductivity in grains includes 0.90 W/(m K) of tunnelling, which was calculated again with the walls' scattering added to the modes' widths. The values by axis within one grain include tunnelling.", "Tunnelling isn't calculated again for the mean values without four-phonon scattering and with one isotope of each element, but is held at 0.89 W/(m K).", "By the fitted force constants, the lowest optical mode at Γ is 107 cm⁻¹, moving the atoms mostly along c, with 55% of its kinetic energy on Ca, 34% on O (15% on O3 and 13% on O2) and 10% on Ti; and the lowest mode of the waves that double the cell, at q = (0, 0, 1/2), is 64 cm⁻¹, with 39% of its kinetic energy on O (17% on O3 and 12% on O1), 33% on Ca and 28% on Ti. A mode can be low because its atoms are heavy, so these shares needn't show which atom is held most loosely.", "At 600 K its phonons are strongly damped. Heat then also shifts their frequencies, which is left out, and can change the value by a third or more.", "A separate calculation of its harmonic spectrum, by frozen waves, found no imaginary mode at its own wavevectors.", "The remaining notes are on the crystal's structure and ground state.", "The crystal lies 93 meV per atom above another structure of this formula, a measured one (COD 1567488) in space group Pnma."]}, "run_times": {"this_property": ["Drawing of randomly displaced supercells: 2 s on 4 vCPUs (AMD EPYC).", "r²SCAN single point, 58 runs: from 5 s (100 atoms, 2 k-points) to 35 s (100 atoms, 2×2×2 k-mesh) on 16 vCPUs, summing to 13 min.", "r²SCAN single point, 16 runs: from 21 s to 29 s (both of those: 60 atoms, 4 k-points) on 4 vCPUs (Intel Xeon), summing to 6.6 min.", "r²SCAN DFPT permittivity and Born charges with their ground state (20 atoms, 36 k-points, further k-points of its own for the field's response): 8 s on 16 vCPUs (AMD EPYC).", "phono3py and FourPhonon, phonon Boltzmann transport with three-phonon scattering and randomly sampled four-phonon processes, after a fit of force constants to given forces (20 atoms, 343 three-phonon q-points): 6.3 min on 16 vCPUs (Intel Xeon).", "Together these used 5.5 vCPU-hours."]}}